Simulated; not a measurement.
{"formula": "Sr2TaVO6", "space_group": "I4/m", "property": "dielectric response", "method": {"name": "r²SCAN+U (U = 1 eV on V) finite displacements for the vibrations and the Born charges, by forces and Berry phases, and HSE06 perturbation theory for the electronic permittivity, at 0 K, in its magnetic order and averaged over that order's domains", "program": "dft", "known_error": "In our tests of this method on magnetic insulators in which HSE06 gave a value, most of them with a U, the electronic permittivity was typically 5% from the measured one (12 crystals, whose mean errors reached 10%), and the static one typically 7% (15, many measured at room temperature, whose mean errors reached 21%)."}, "notes": ["Perturbation theory here doesn't take r²SCAN with spin, so the electronic permittivity is HSE06's, on the same structure.", "The indices and the reflectance, at normal incidence, hold well below the gap and above the vibrations, and the polarisability is by Clausius and Mossotti's relation. A single permittivity is a mean over directions, and the single index and the reflectance follow from the mean electronic permittivity. The principal indices are listed lowest first, and the birefringence is their spread.", "Tensors have x along a and y in the plane of a and b, and a Born tensor is that of the atom at its site's listed position, with a row for each direction of the field. An element's sites are numbered in the structure's order.", "The listed frequencies are harmonic, at Γ and transverse, with each degenerate set given once. Stability away from Γ wasn't calculated.", "The values leave out spin–orbit coupling.", "The remaining notes are on the crystal's structure and ground state.", "In our tests on oxides, the gap in r²SCAN with a U missed measured ones by 0.5 eV on average, and was about as often too wide as too narrow.", "r²SCAN+U can choose the wrong magnetic order, or give one to a crystal that really has none.", "With a U, an order of the d orbitals can distort a crystal far more than it really does."], "caution": "Some of these results are doubtful; see the notes after them.", "structure": {"cell": {"a": 5.548, "c": 8.092}, "sites": [["Sr", "4d", 0, 0.5, 0.25], ["Ta", "2a", 0, 0, 0], ["V", "2b", 0, 0, 0.5], ["O", "4e", 0, 0, 0.2447], ["O", "8h", 0.2141, 0.286, 0]], "relaxed_in": "r²SCAN+U (U = 1 eV on V)", "starting_structure": "a calculated one from the Open Quantum Materials Database"}, "values": {"static_permittivity": 25.8, "electronic_permittivity": 4.52, "ionic_permittivity": 21.3, "refractive_index": 2.13, "principal_refractive_indices": [2.108, 2.135, 2.135], "birefringence": 0.027, "reflectance_below_the_gap": 0.13, "electronic_polarisability_Å3_per_formula_unit": 16.1, "static_permittivity_tensor": [[30.2, 0, 0], [0, 30.2, 0], [0, 0, 17.1]], "electronic_permittivity_tensor": [[4.56, 0, 0], [0, 4.56, 0], [0, 0, 4.44]], "born_charges_e": [{"site": "Sr", "mean": 2.55, "tensor": [[2.51, 0.01, 0], [-0.01, 2.51, 0], [0, 0, 2.62]]}, {"site": "Ta", "mean": 7.23, "tensor": [[7.36, 0.37, 0], [-0.37, 7.36, 0], [0, 0, 6.98]]}, {"site": "V", "mean": 4.11, "tensor": [[4.64, -0.26, 0], [0.26, 4.64, 0], [0, 0, 3.06]]}, {"site": "O1", "mean": -2.6, "tensor": [[-1.76, -0.01, 0], [0.01, -1.76, 0], [0, 0, -4.27]]}, {"site": "O2", "mean": -2.81, "tensor": [[-3.24, -1.52, 0], [-1.46, -3.51, 0], [0, 0, -1.68]]}], "infrared_active_frequencies_cm-1": [132, 157, 231, 278, 290, 350, 363, 572, 577], "permittivity_that_each_adds": [4.94, 1.23, 7.65, 2.13, 1.32, 1.02, 1.09, 1.35, 0.57], "other_optical_frequencies_cm-1": [58, 138, 144, 174, 306, 423, 439, 600, 639, 839], "highest_polar_longitudinal_frequency_cm-1": 779}, "ground_state": {"method": "r²SCAN+U", "program": "dft", "energy_above_hull_meV_per_atom": 0, "magnetic_order": "antiferromagnetic"}, "notes_on_the_results": {"notes": ["Of the 21.3 that the ions add to the mean permittivity, 7.65 comes from the vibration at 231 cm⁻¹ (kinetic energy 76% O and 16% Ta), 4.94 from that at 132 cm⁻¹ (65% Sr, 17% Ta and 15% O) and 2.13 from that at 278 cm⁻¹ (80% O and 18% Ta). The polar vibrations' mean frequency, weighted by what each adds and taken over inverse squares, is 198 cm⁻¹.", "The lowest optical vibration's kinetic energy is 93% O, and the highest one's 100% O.", "Where the gap without exact exchange is narrow or closed, as it is here, HSE06's electronic permittivity can be far off.", "The structure's symmetry forbids piezoelectricity.", "For comparison, the crystal was relaxed again and calculated wholly in PBEsol, with a U of 2.4 eV on V. Its volume there is 1.4% smaller. Its gap on the k-mesh is then 0.70 eV. That gives a mean electronic permittivity of 5.58 and a static one of 26.5, with the lowest vibration at 55 cm⁻¹. That relaxation, and any run in PBEsol with phonons or Berry phases, count in this record's times, but not in its values.", "The remaining notes are on the crystal's structure and ground state.", "The crystal's relaxation began in space group C2/m with 10 atoms in the primitive cell, and ended within 0.03 Å of the higher symmetry of space group I4/m.", "Against the structure on which the magnetic orders were first compared, the lowest one's relaxation strains the crystal by up to 1.8% and shifts atoms by up to 0.21 Å."]}, "run_times": {"this_property": ["r²SCAN+U finite-difference Γ-point phonons with their ground state (20 atoms, 96 k-points, spin-polarised): 25 min on 16 vCPUs (Intel Xeon).", "r²SCAN+U single point with Berry-phase polarisation, 31 runs (20 atoms, 245 k-points, spin-polarised): 83 s to 4.0 min each on 16 vCPUs (Intel Xeon), summing to 79 min.", "HSE06 single point (20 atoms, 36 k-points, spin-polarised): 48 min on 16 vCPUs (Intel Xeon).", "HSE06 DFPT permittivity and Born charges with their ground state (20 atoms, 36 k-points, further k-points of its own for the field's response, spin-polarised): 18 min on 32 vCPUs (Intel Xeon).", "PBEsol+U single point, 4 runs (20 atoms, spin-polarised): from 11 s (24 k-points, light settings) to 20 s (36 k-points) on 4 vCPUs (AMD EPYC), summing to 62 s.", "PBEsol+U single point (20 atoms, 192 k-points, spin-polarised): 24 s on 16 vCPUs (AMD EPYC).", "PBEsol+U search for the lowest filling of the orbitals, 2 runs (20 atoms, 12 k-points, spin-polarised, light settings): 8 to 48 s each on 4 vCPUs (AMD EPYC).", "PBEsol+U relaxation, 2 runs (20 atoms, spin-polarised): 23 s (150 k-points, 2 steps) and 49 s (72 k-points, 8 steps) on 16 vCPUs (AMD EPYC).", "PBEsol+U single point with band energies, 2 runs (20 atoms, 150 k-points, spin-polarised): 25 s (bands at 74 k-points) and 40 s (bands at 275 k-points) on 16 vCPUs (AMD EPYC).", "PBEsol+U DFPT Γ-point phonons, permittivity and Born charges with their ground state (20 atoms, 150 k-points, spin-polarised): 2.7 h on 16 vCPUs (Intel Xeon).", "Together these used 94 vCPU-hours."]}}